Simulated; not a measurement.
{"formula": "CoIrSb6", "space_group": "C2/m", "property": "orbital make-up of the electronic states", "method": {"name": "r²SCAN, with Löwdin's projections of the states", "program": "our DFT code", "known_error": "In our tests on 61 crystals, our DFT code and VASP agreed within 0.05 eV on a centre and 1 point on a share nine times in ten, but another choice of orbitals often changes a share by 10 to 60% of itself, and typically moves a centre by 0.1 eV, or by 0.3 for an early metal's d and 0.7 for a metal's p."}, "notes": ["Our DFT code projects the states on free atoms' orbitals, made orthogonal by Löwdin's method, and our own script averages over energy, so counts and shares are approximate.", "A shell's centre is the mean energy of the middle 80% of its filled states, over all its element's atoms, and its marks are the means around their 10% and 90% points. Its count includes its share of the bonds, so a formally empty shell has one too.", "Energies are from the valence-band top, and states are counted down to −12 eV, or −17 for Sb 5s and Sb 5p. A shell may have gaps between its marks, so its centre is a mean and needn't be a level. Weight in a distant band can pull a mark far out, and the centre too.", "The shares of the highest filled and the lowest empty state are means over any states that are degenerate with them. Those within 0.3 eV can differ, since a flatter band nearby can outweigh that state.", "The rest of the states lies in shells that aren't named, such as most elements' outer s, or in no orbital, as between the atoms. Most metals' empty p shells aren't projected on, so their neighbours' counts and shares take in part of that weight.", "These states are calculated without spin–orbit coupling, which would split Ir 5d and Sb 5p, and could mix or swap the make-up of the band edges.", "The remaining notes are on the crystal's structure and ground state.", "r²SCAN puts the magnetic metals Cr, Fe and Co too low in energy beside many of their compounds, so one that has been made can seem unstable, most of all where that element is among its competing phases.", "The ground state's two gaps alone don't show whether spin–orbit coupling has inverted the bands."], "caution": "Some of these results are doubtful; see the notes after them.", "structure": {"cell": {"a": 12.962, "b": 9.204, "c": 9.195, "beta": 134.78}, "sites": [["Co", "4e", 0.25, 0.25, 0], ["Ir", "4f", 0.25, 0.25, 0.5], ["Sb", "4i", 0.1526, 0, 0.3112], ["Sb", "4i", 0.1586, 0, 0.9919], ["Sb", "8j", 0.0064, 0.337, 0.6623], ["Sb", "8j", 0.163, 0.3442, 0.1572]], "relaxed_in": "r²SCAN", "starting_structure": "a calculated one from the Alexandria database"}, "values": {"filled_shells": {"Co 3d": {"electrons_per_atom": 8.0, "centre_eV": -1.98, "lower_mark_eV": -3.5, "upper_mark_eV": -1.2}, "Ir 5d": {"electrons_per_atom": 8.2, "centre_eV": -3.32, "lower_mark_eV": -5.6, "upper_mark_eV": -1.7}, "Sb 5s": {"electrons_per_atom": 1.7, "centre_eV": -9.65, "lower_mark_eV": -12.0, "upper_mark_eV": -5.2}, "Sb 5p": {"electrons_per_atom": 3.3, "centre_eV": -3.45, "lower_mark_eV": -7.6, "upper_mark_eV": -1.1}}, "shares_within_0.3_eV_of_the_valence_band_top_percent": {"Sb 5p": 77, "Co 3d": 7, "Sb 5s": 5, "Ir 5d": 2, "the rest": 8}, "shares_within_0.3_eV_of_the_conduction_band_bottom_percent": {"Co 3d": 45, "Sb 5p": 25, "Sb 5s": 20, "Ir 5d": 6, "the rest": 5}, "shares_of_the_highest_filled_state_percent": {"Sb 5p": 91, "the rest": 9}, "shares_of_the_lowest_empty_state_percent": {"Co 3d": 54, "Sb 5s": 26, "Sb 5p": 9, "Ir 5d": 6, "the rest": 4}}, "ground_state": {"method": "r²SCAN", "program": "our DFT code", "energy_above_hull_meV_per_atom": 7, "magnetic_order": "none"}, "notes_on_the_results": {"notes": ["At the valence-band top the band is so light that few k-points lie near it, so the shares within 0.3 eV of it may be off by 10 points.", "The remaining notes are on the crystal's structure and ground state.", "In r²SCAN, a gap as narrow as this crystal's is often half the real one, or less."]}, "run_times": {"this_property": ["Our DFT code, r²SCAN single point with density of states (16 atoms, 5×5×5 k-mesh, 9×9×9 k-mesh for the density of states): 50 s on 16 vCPUs (AMD EPYC)."]}}